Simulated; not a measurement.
{"formula": "La4GeSbN", "space_group": "Cmcm", "property": "magnetic ground state among collinear orders", "method": {"name": "r²SCAN+rVV10", "program": "dft", "known_error": "On metals with no moment on V to Ni or in an f shell in our tests, it told rightly whether a magnet has a net moment or is an antiferromagnet in 4 of 7, gave moments to 7 of 18 that have no magnetic order, and made weak magnets' moments several times too large. Its competing phases and elements may have used any of our builds. Put on one zero, their energies agreed within 0.13 meV per atom in nine of ten, but about one magnetic run in fifty ended in another state."}, "notes": ["The moments are spins alone, and a site's is that within a sphere whose radius is about 0.4 of its atom's shortest bond.", "A label such as La2 counts that element's sites, in the structure's order.", "The values with spin–orbit coupling rest on a further run, with no atom moved and the spins started along c. All the others leave it out.", "The polarisation is averaged over about 0.1 eV.", "r²SCAN+rVV10 can give a metal moments that are too large, or that the real one lacks, and can choose the wrong order."], "caution": "Some of these results are doubtful; see the notes after them.", "structure": {"cell": {"a": 6.864, "b": 16.77, "c": 6.889}, "sites": [["La", "4c", 0, 0.0759, 0.25], ["La", "4c", 0, 0.4177, 0.25], ["La", "8d", 0.25, 0.25, 0], ["Ge", "4c", 0, 0.8855, 0.25], ["Sb", "4c", 0, 0.6086, 0.25], ["N", "4c", 0, 0.2252, 0.25]], "relaxed_in": "r²SCAN+rVV10", "starting_structure": "a calculated one from the Alexandria database"}, "values": {"magnetic_order": "ferromagnetic", "kind_of_order_is_decided_in_this_method": true, "net_moment_μB_per_formula_unit": 1.12, "magnetisation_T": 0.066, "site_moments_μB": {"La2": 0.25, "La3": 0.05}, "spin_polarisation_at_fermi_level_percent": 19, "with_spin_orbit": {"sizes_of_spin_moments_μB": {"La": {"from": 0.03, "to": 0.25}}, "net_spin_moment_μB_per_formula_unit": 1.18}, "without_it_on_the_same_k_points": {"sizes_of_spin_moments_μB": {"La": {"from": 0.03, "to": 0.25}}, "net_spin_moment_μB_per_formula_unit": 1.18}, "list_of_orders": [{"order": "parallel spins", "energy_meV_per_magnetic_atom": 0}, {"order": "spins opposed in all of the La2–La2 pairs at 4.41 Å", "energy_meV_per_magnetic_atom": 7.1}, {"order": "no moments", "energy_meV_per_magnetic_atom": 27}]}, "ground_state": {"method": "r²SCAN+rVV10", "program": "dft", "energy_above_hull_meV_per_atom": 76}, "notes_on_the_results": {"notes": ["By their coarse meshes of k-points, the list's energies can be several meV off.", "Started from a learned potential's guess instead, DFT relaxes the crystal into another form, with space group Cmcm and 28.53 Å³ per atom, which is 3 meV per atom lower. That form is ferromagnetic, with moments of up to 0.21 μB within atomic spheres.", "This is the lowest state found from nine collinear starts. The list's distances and energies, per magnetic atom, are from rougher runs with fewer k-points, on the structure relaxed from parallel spins. With the two compared states relaxed and with the full k-points, the best other state lies 5.3 meV per magnetic atom higher. Most of the moment lies outside the spheres of the atoms that count as magnetic, so these energies aren't couplings between those atoms' spins. The atoms that count as magnetic here are 1/4 of the La."]}}